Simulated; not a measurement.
{"formula": "TiSn3O8", "space_group": "Immm", "property": "Seebeck coefficient against doping and temperature", "of": {"carriers": "electrons"}, "method": {"name": "Boltzmann equation at a constant relaxation time, on HSE06's bands with spin–orbit coupling, as our own script fitted them to its levels and r²SCAN's", "program": "The DFT code and BoltzTraP2 26.3.1"}, "notes": ["BoltzTraP2 interpolated the bands from 171 k-points that symmetry leaves distinct, and misses further points near the edges by about 1 meV.", "Each mass is that of one parabolic band with as many electrons and the same conductivity or Seebeck coefficient.", "The values without an axis are for grains of all orientations side by side.", "While one sign of carrier conducts, the coefficient depends on how the relaxation time changes with energy, and not on its length. The second set of values has scattering in proportion to the density of states, which in doped crystals missed measurements by more, nearly always falling short, and sometimes had the wrong sign.", "The highest power factor is sought among the dopings of 10¹⁷ to 10²¹ per cm³ that give the coefficient the carriers' own sign, and leave the Fermi level within 0.5 eV of the gap.", "Doping only moves the Fermi level in the static crystal's bands, which is crude at 10²¹ per cm³. Phonon drag and polarons are left out, and whether the crystal can be so doped or so heated isn't calculated.", "The remaining notes are on the crystal's structure and ground state.", "The gap in r²SCAN is typically 20 to 30% too narrow, by our tests."], "caution": "Some of these results are doubtful; see the notes after them.", "structure": {"cell": {"a": 6.291, "b": 6.669, "c": 6.681}, "sites": [["Ti", "2a", 0, 0, 0], ["Sn", "2b", 0, 0.5, 0.5], ["Sn", "4f", 0.2492, 0.5, 0], ["O", "4g", 0, 0.2997, 0], ["O", "4h", 0, 0.1964, 0.5], ["O", "8m", 0.2392, 0, 0.1906]], "relaxed_in": "r²SCAN", "starting_structure": "an ordered model of a disordered alloy, made by putting other elements into a structure from the Materials Project or the Crystallography Open Database and relaxing it with the learned potential PET-OMat"}, "values": {"net_doping_per_cm3": [1e+18, 1e+19, 1e+20, 1e+21], "seebeck_coefficient_microvolt_per_K": {"300 K": [-522, -328, -157, -55], "600 K": [-637, -440, -250, -99], "900 K": [-700, -502, -307, -134]}, "seebeck_coefficient_with_scattering_by_density_of_states_microvolt_per_K": {"300 K": [-414, -227, -89, -6], "600 K": [-543, -347, -164, -29], "900 K": [-612, -414, -222, -60]}, "seebeck_coefficient_by_axis_microvolt_per_K": {"a": {"300 K": [-529, -335, -163, -63], "600 K": [-649, -452, -262, -111], "900 K": [-713, -515, -320, -144]}, "b": {"300 K": [-516, -322, -152, -48], "600 K": [-626, -428, -238, -79], "900 K": [-681, -483, -287, -107]}, "c": {"300 K": [-512, -318, -142, -24], "600 K": [-609, -411, -220, -70], "900 K": [-674, -476, -282, -122]}}, "conductivity_over_relaxation_time_1e18_per_ohm_m_s": {"300 K": [0.035, 0.34, 3.1, 21], "600 K": [0.027, 0.27, 2.6, 19], "900 K": [0.021, 0.21, 2.0, 16]}, "conductivity_over_relaxation_time_by_axis_1e18_per_ohm_m_s": {"a": {"300 K": [0.058, 0.57, 5.2, 41], "600 K": [0.048, 0.47, 4.6, 38], "900 K": [0.04, 0.39, 3.9, 33]}, "b": {"300 K": [0.029, 0.28, 2.5, 16], "600 K": [0.021, 0.21, 2.0, 13], "900 K": [0.015, 0.15, 1.5, 10]}, "c": {"300 K": [0.019, 0.18, 1.6, 7.0], "600 K": [0.012, 0.12, 1.1, 6.1], "900 K": [0.0084, 0.083, 0.79, 5.2]}}, "fermi_level_above_the_conduction_band_bottom_eV": {"300 K": [-0.08, -0.02, 0.05, 0.21], "600 K": [-0.24, -0.12, 0.0, 0.18], "900 K": [-0.44, -0.26, -0.07, 0.15]}, "conductivity_mass_in_electron_masses": {"300 K": [0.8, 0.82, 0.91, 1.3], "600 K": [1.0, 1.1, 1.1, 1.5], "900 K": [1.3, 1.3, 1.4, 1.8]}, "seebeck_mass_in_electron_masses": {"300 K": [1.3, 1.3, 1.4, 1.9], "600 K": [1.5, 1.5, 1.6, 1.8], "900 K": [1.7, 1.7, 1.7, 1.7]}, "highest_power_factor_over_relaxation_time_1e10_W_per_m_K2_s": {"300 K": 7.8, "600 K": 21, "900 K": 30}, "doping_at_that_power_factor_per_cm3": {"300 K": 2e+20, "600 K": 4e+20, "900 K": 6e+20}, "seebeck_coefficient_at_that_power_factor_microvolt_per_K": {"300 K": -127, "600 K": -145, "900 K": -168}, "gap_of_these_bands_eV": 3.76}, "ground_state": {"method": "r²SCAN", "program": "dft", "energy_above_hull_meV_per_atom": 28, "magnetic_order": "none"}, "notes_on_the_results": {"notes": ["The bands are r²SCAN's, corrected by a fit to HSE06's own levels at 44 k-points. Near the edges the fit misses a point that is left out of it by about 6 meV, on average.", "The bands have a gap of 3.76 eV, against a gap of 2.47 eV in r²SCAN with spin–orbit coupling.", "Within 0.3 eV of their bottom, the conduction bands have minima at Γ (one valley) and at the zone-boundary point k = (0, 0, 1) (one valley, 0.02 eV higher). Here k is in the reciprocal axes of the conventional cell. Valleys with a barrier of under 15 meV between them count as one."], "on_the_method": {"known_error": "In our only tests with gaps over 1 eV in r²SCAN, on three oxides and TiCoSb, whose gaps reach 2.2 eV, it fell short of all 14 measured coefficients, typically by a third."}}, "run_times": {"this_property": ["r²SCAN+SOC single point with band energies, 5 runs (12 atoms, 4×4×4 k-mesh): from 5 s (bands at 8 k-points) to 19 s (bands at 106 k-points) on 16 vCPUs, summing to 54 s.", "Gaussian-process model of a hybrid's correction to the bands, 3 runs: 2 s each on 4 vCPUs (AMD EPYC), summing to 6 s.", "HSE06+SOC single point with band energies, 2 runs (12 atoms, 3×3×3 k-mesh, light settings): 63 s (bands at 20 k-points) and 65 s (bands at 16 k-points) on 16 vCPUs (AMD EPYC).", "BoltzTraP2, band interpolation and Boltzmann transport (12 atoms, 12 bands, 171 irreducible k-points): 10 s on 4 vCPUs (AMD EPYC).", "BoltzTraP2, band interpolation and search for valleys (12 atoms, 12 bands, 171 irreducible k-points): 4 s on 4 vCPUs (AMD EPYC).", "Together these used 50 vCPU-minutes."]}}